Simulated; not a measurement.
{"step": "TiBr4* + SiH3* → TiBr3* + SiH3Br*", "face": "TiSi(210)", "about": "Part of a network of reactions for the thermal atomic layer deposition of TiSi on itself. The slab was cut from the crystal at rev-vdW-DF2's lattice (a = 6.520, b = 3.632, c = 4.994 Å), and is 8.2 Å thick, with its lowest 56% of atoms held and Si outermost. In rev-vdW-DF2 it had the lowest surface energy of 38 endings of 9 low-index faces that aren't polar, each in its smallest cell, at chemical potentials midway between those of the film's equilibria with its two neighbouring solids. In rev-vdW-DF2's tests of this slab with Cl, CO and an adatom, a finer k-mesh than the energies' moved an energy of adsorption by up to 0.005 eV (0.3%), a wider cell (where the site was the same) by 0.006 eV (0.4%), and more held layers by 0.03 eV (1.6%), where the percentages are of those energies' mean size.", "method": "Plane-wave PAW DFT in our DFT code. rev-vdW-DF2 made the structures and vibrations, from starts that learned potentials proposed, and r²SCAN+rVV10, optB88-vdW and RPBE are single points on those structures. optB88-vdW is close kin to rev-vdW-DF2, so their agreement shows little, and RPBE has no dispersion, so it binds large fragments too weakly. A star marks what is adsorbed. Each fragment is alone in its cell on a clean face, where a film that grows is crowded and rough. Energies are electronic, with no zero-point energy unless they say so. The slab is Ti32Si32, with its lowest 36 atoms held, in a cell of 0.97 nm² by 27.5 Å, with a dipole correction. Its k-mesh is 2×2 shifted for structures and 3×3 shifted for energies, which are extrapolated from a Gaussian smearing of 0.2 eV. Each energy had a search for lower electronic states. rev-vdW-DF2's also tested for a magnet, and the other methods have spin only where it found one. Wavenumbers are with the slab held still, so by the reduced mass the stretch of a bond to one of its atoms is too low, by up to about half where that atom is much the lighter. Reactants and products are each at their lowest found, and apart, from runs that aren't among those timed here. For a metal complex that any cycle doses, a whole silane, H2, O2, O3 and N2O, that is only among the forms in which it lands from the gas. Atoms count as bonded within 1.22 times the sum of their covalent radii plus 0.1 Å, and hollows of different stacking aren't told apart.", "search": "The learned potential PET-MAD began 18 scans and 40 guesses with the bonds half made, and refined the lowest, which it also tried at 24 other places. Another learned potential climbed from 32 copies of the lowest tops. DFT tried 2 of the lowest paths, and a lower one may exist. Moves between sites and conformers are taken to be faster than the step. One calculator jumped between all these structures, which is the likely cause of any warning on its trajectory's energy.", "known_errors": ["Against 15 barriers of small molecules on Ru, Rh, Ir and NiAl, derived from measurements (three are those of functionals that match molecular beams, one of them RPBE), the mean absolute error was 0.41 eV (46% of the mean size) in rev-vdW-DF2, 0.50 (55%) in r²SCAN+rVV10, 0.35 (39%) in optB88-vdW and 0.16 (18%) in RPBE. On average rev-vdW-DF2 put the 7 from the gas 0.56 eV (77%) too low, the 5 splittings on the surface 0.29 eV (31%) too low and the 3 recombinations 0.28 eV (22%) too high. In rev-vdW-DF2, 29 differences between them of over 0.2 eV (0.87 on average) were 58% off, and 86% had the right sign. So rev-vdW-DF2 missed our pass mark (0.2 eV and 25%, with differences under 50% off and 85% right in sign). RPBE met it. Trends between faces are barely tested. No measured case had a halogen, a precursor or a large ligand, or was on Mo or a silicide.", "In all 26 whole reactions that were checked against tabulated enthalpies (of metal halides, carbonyls and RuO₄), all four methods put the way from the gaseous precursor to the film too far uphill, by a mean 1.6 to 1.9 eV a molecule (47% to 57% of the mean size). Their spread doesn't show this error, and how it's shared among the steps is unknown.", "A random 162 steps were searched again on PET-MAD alone, about three times as hard and from another seed. In rev-vdW-DF2 its top was over 0.1 eV lower (about 14% of a typical barrier) in 24, and that much higher in 11. Only 10 of the lower ones were converged saddles that lead to the products, and those were at most 0.5 eV lower.", "As a test of the program alone, VASP made r²SCAN+rVV10 single points on the same structures for 1099 steps of smaller fragments without spin. Its barriers differed from our DFT code's by a mean 0.004 eV (0.6% of their mean size), and by at most 0.03."], "outcome": "The top is a saddle that was converged on DFT's forces, with a negative curvature along its mode. DFT relaxations from its two sides gave the structures before and after it. Those could stop at 0.05 eV/Å, so either may be a shelf and no true minimum.", "top_above_the_reactants_eV": {"rev-vdW-DF2": 0.75, "r²SCAN+rVV10": 0.82, "optB88-vdW": 0.7, "RPBE": 0.73, "range": "0.12 eV, 16% of their mean size (0.12 eV without RPBE)"}, "reaction_energy_eV": {"rev-vdW-DF2": -0.07, "r²SCAN+rVV10": -0.14, "optB88-vdW": -0.07, "RPBE": -0.29, "range": "0.22 eV, 154% of their mean size (0.07 eV without RPBE)", "signs": "agree"}, "rates": {"about": "By transition-state theory, at kT/h over the highest in free energy of the top and the two sides, with no tunnelling, diffusion or count of equivalent paths. Where two fragments meet, a constant is per site, and is to be multiplied by both coverages. The adsorbate's atoms vibrate harmonically on a rigid slab, with imaginary modes and those under 50 cm⁻¹ raised to that, which understates the entropy of what is loosely bound.", "°C": [200, 300, 400], "forward": {"rev-vdW-DF2_zero_point_change_to_the_top_eV": 0.01, "rev-vdW-DF2_prefactor_over_the_top_at_300_°C_per_s": "7.3e+12", "log10_rate_constant_per_s": {"rev-vdW-DF2": [4.7, 6.2, 7.2], "r²SCAN+rVV10": [3.9, 5.5, 6.6], "optB88-vdW": [5.3, 6.6, 7.6], "RPBE": [4.9, 6.3, 7.3], "range": [1.4, 1.1, 1.0], "range_without_RPBE": [1.4, 1.1, 1.0]}}, "backward": {"rev-vdW-DF2_zero_point_change_to_the_top_eV": 0.01, "rev-vdW-DF2_prefactor_over_the_top_at_300_°C_per_s": "3.3e+12", "log10_rate_constant_per_s": {"rev-vdW-DF2": [3.7, 5.2, 6.3], "r²SCAN+rVV10": [2.1, 4.0, 5.3], "optB88-vdW": [4.3, 5.7, 6.8], "RPBE": [1.5, 3.5, 4.8], "range": [2.8, 2.2, 2.0], "range_without_RPBE": [2.2, 1.7, 1.5]}}}, "in_rev-vdW-DF2": {"apart": {"TiBr4*": "Ti to 2 Si and 3 Ti; Br to 1 Ti (×4)", "SiH3*": "Si to 1 Si and 2 Ti; H to 1 Ti (×2)", "TiBr3*": "Ti to 2 Si and 3 Ti; Br to 1 Ti (×3)", "SiH3Br*": "Si to 1 Si and 2 Ti; H to 1 Ti (×2); Br to 1 Ti"}, "along_the_path": {"before": {"eV_against_the_top_on_the_structures_mesh": -0.89, "parting_Ti1–Br4_Å": 2.43, "forming_Br4–Si6_Å": 4.7, "bonded": "Ti to 2 Si and 3 Ti; Br to 1 Ti (×3); Si to 1 Si and 2 Ti; H to 1 Ti (×2)"}, "top": {"eV_against_the_top_on_the_structures_mesh": 0.0, "parting_Ti1–Br4_Å": 3.58, "forming_Br4–Si6_Å": 3.03, "bonded": "Ti to 2 Si and 3 Ti; Br to 1 Ti (×3); Br to 1 Si and 1 Ti; Si to 1 Si and 2 Ti; H to 1 Ti"}, "after": {"eV_against_the_top_on_the_structures_mesh": -0.29, "parting_Ti1–Br4_Å": 4.76, "forming_Br4–Si6_Å": 2.59, "bonded": "Ti to 2 Si and 3 Ti; Br to 1 Ti (×4); Si to 1 Si and 2 Ti; H to 1 Ti"}}, "at_the_top": {"bonds_to_the_slab_Å": {"Ti1–Si(s)": [2.49, 2.92], "Ti1–Ti(s)": [2.98, 3.17, 3.23], "Br2–Ti(s)": [2.77], "Br3–Ti(s)": [2.65], "Br4–Ti(s)": [2.73], "Br4–Si(s)": [2.82], "Br5–Ti(s)": [2.64], "Si6–Ti(s)": [2.65, 2.79], "Si6–Si(s)": [2.82], "H9–Ti(s)": [1.92]}, "own_bonds_Å": {"Ti1–Br2": 2.51, "Ti1–Br3": 2.52, "Ti1–Br5": 2.51, "Si6–H7": 1.5, "Si6–H8": 1.5, "Si6–H9": 1.57}, "bader_charge_e": -1.17, "bader_charges_e": {"Ti1": 1.37, "Br2": -0.57, "Br3": -0.58, "Br4": -0.55, "Br5": -0.58, "Si6": 1.66, "H7": -0.63, "H8": -0.64, "H9": -0.65}, "work_function_eV": {"clean": 4.59, "with_it": 4.87}, "d_band_centre_of_the_bonded_atoms_when_clean_eV": 1.04, "largest_move_of_a_slab_atom_Å": 0.21, "wavenumbers_cm-1": "60i 30 44 57 62 74 95 99 102 112 115 117 153 173 207 254 260 277 442 503 611 735 910 1199 1698 2088 2114", "structure_Å": "Ti1 0.00 0.00 1.58; Br2 2.09 1.30 2.09; Br3 1.18 -2.10 2.33; Br4 -2.95 -1.93 2.18; Br5 -1.32 1.99 2.33; Si6 -5.72 -3.04 1.67; H7 -5.53 -4.09 2.71; H8 -5.94 -1.73 2.37; H9 -7.16 -3.38 1.13; Si(s) -0.42 0.09 -0.87; Ti(s) 1.89 1.19 -0.67; Ti(s) -1.04 2.44 -0.26; Ti(s) 1.24 -1.94 -0.31; Si(s) -1.31 -1.99 -0.11; Ti(s) -3.67 -3.01 -0.23; Ti(s) -6.77 -3.23 -0.75; Si(s) -5.24 -5.18 -0.11"}}, "notes_on_the_results": {"doubts": ["The minimum just before the top, with the reactants side by side, lies 0.15 eV below them apart, so the barrier from there is that much higher."]}, "run_times": ["a search for a fragment's poses with the learned potential PET-MAD (69 atoms): 682 s on 16 vCPUs (AMD EPYC).", "a search for a step's saddles with the learned potential PET-MAD (73 atoms): 1,151 s on 16 vCPUs (Intel Xeon).", "rev-vdW-DF2 search for a saddle and its ends in our DFT code, with the learned potential PET-MAD choosing the steps, 2 runs (73 atoms): 531 to 620 s each on 16 vCPUs (Intel Xeon).", "rev-vdW-DF2 relaxation of a slab in our DFT code (64 atoms): 52 s on 16 vCPUs (Intel Xeon).", "rev-vdW-DF2 single point on a slab in our DFT code, with a search for lower electronic states, 3 runs (64 to 73 atoms): 33 to 312 s each on 16 vCPUs (AMD EPYC, Intel Xeon).", "r²SCAN+rVV10 single point on a slab in our DFT code, with a search for lower electronic states, 2 runs (64 to 73 atoms): 89 to 295 s each on 16 vCPUs (AMD EPYC, Intel Xeon).", "optB88-vdW single point on a slab in our DFT code, with a search for lower electronic states, 2 runs (64 to 73 atoms): 43 to 66 s each on 16 vCPUs (Intel Xeon).", "RPBE single point on a slab in our DFT code, with a search for lower electronic states, 2 runs (64 to 73 atoms): 30 to 33 s each on 16 vCPUs (AMD EPYC).", "searches for saddles and their ends with a learned potential, and not DFT (73 atoms): 30 s on one shared H100.", "rev-vdW-DF2 force constants of an adsorbate by finite differences in our DFT code, 2 runs (73 atoms): 465 to 662 s each on 16 vCPUs (AMD EPYC, Intel Xeon)."]}